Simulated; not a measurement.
{"formula": "Sr3Ir4Si4", "space_group": "I-43m", "property": "electric field gradients and quadrupole couplings", "method": {"name": "r²SCAN", "program": "dft", "known_error": "These runs use's own PAW data, which differ from the ground state's."}, "notes": ["The gradients are for atoms at rest. Vzz is the tensor's principal value of largest size. A coupling is the size of eQVzz/h, for the isotope's tabulated quadrupole moment Q (Stone, IAEA, INDC(NDS)-0833, 2021).", "Spin–orbit coupling is left out, which can move the gradients at and beside Ir. In our tests it moved some heavy elements' by next to nothing, and Bi's in Bi₂Se₃ by over half."], "caution": "Some of these results are doubtful; see the notes after them.", "values": {"sites": {"Sr": {"Vzz_1e21_V_per_m2": -17.1, "asymmetry": 0.0, "isotope": "87Sr", "quadrupole_coupling_size_MHz": 126, "highest_NQR_line_MHz": 21.0}, "Ir": {"Vzz_1e21_V_per_m2": -5.51, "asymmetry": 0.0, "Vzz_axis": "along ⟨111⟩ (towards a neighbouring Si)", "isotope": "191Ir", "quadrupole_coupling_size_MHz": 109, "highest_NQR_line_MHz": 54.4}, "Si": {"Vzz_1e21_V_per_m2": -4.88, "asymmetry": 0.0}}}, "structure": {"cell": {"a": 7.562}, "sites": [["Sr", "6b", 0, 0.5, 0.5], ["Ir", "8c", 0.1376, 0.1376, 0.1376], ["Si", "8c", 0.3166, 0.3166, 0.3166]], "relaxed_in": "r²SCAN", "starting_structure": "a calculated one, made by putting other elements into a structure from the Materials Project or the Crystallography Open Database and relaxing it with the learned potential PET-OMat"}, "ground_state": {"method": "r²SCAN", "program": "dft", "energy_above_hull_meV_per_atom": 13, "magnetic_order": "none"}, "notes_on_the_results": {"notes": ["Among the atoms of Ir, Vzz lies along 4 different directions.", "By Löwdin's projections in the DFT code, Ir's d orbitals hold 8.10 electrons, and dxy + dx²−y² − (dxz + dyz)/2 − dz² is +0.05, with z along the axis of Vzz. These counts move charge from anions to cations, so they compare only between sites with like neighbours, and to about 0.03 electron. A positive imbalance makes Vzz more positive, but uneven p orbitals, which aren't counted, often outweigh it.", "The gradient at Ir is less sure than the known error says.", "At Sr and Si, a coarser mesh of k-points may change the gradient by up to a quarter, or by 0.04 × 10²¹ V/m² where it is small."]}, "run_times": {"this_property": ["r²SCAN single point with electric field gradients (11 atoms, 10×10×10 k-mesh): 36 s on 4 vCPUs (Intel Xeon).", "r²SCAN single point with electric field gradients on a coarser k-mesh as a check (11 atoms, 8×8×8 k-mesh): 24 s on 4 vCPUs (Intel Xeon).", "r²SCAN single point (11 atoms, 8×8×8 k-mesh): 17 s on 4 vCPUs (AMD EPYC).", "Together these used 5.1 vCPU-minutes."]}}